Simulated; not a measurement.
{"formula": "Rb4AcPa3O12", "space_group": "Im-3m", "property": "orbital make-up of the electronic states", "method": {"name": "r²SCAN, with Löwdin's projections of the states", "program": "our DFT code", "known_error": "In our tests on 61 crystals, our DFT code and VASP agreed within 0.05 eV on a centre and 1 point on a share nine times in ten, but another choice of orbitals often changes a share by 10 to 60% of itself, and typically moves a centre by 0.1 eV, or by 0.3 for an early metal's d and 0.7 for a metal's p."}, "notes": ["Our DFT code projects the states on free atoms' orbitals, made orthogonal by Löwdin's method, and our own script averages over energy, so counts and shares are approximate.", "The remaining notes are on the crystal's structure and ground state.", "Few compounds of Pa have been made, so a missing competing phase is likelier than usual.", "Without a U, r²SCAN can turn an insulating oxide or halide with moments into a metal.", "r²SCAN can give a metal moments that are too large, or that the real one lacks, and can choose the wrong order."], "caution": "The crystal's structure or ground state is in some doubt; see the notes after the results.", "structure": {"cell": {"a": 8.932}, "sites": [["Rb", "8c", 0.25, 0.25, 0.25], ["Ac", "2a", 0, 0, 0], ["Pa", "6b", 0, 0.5, 0.5], ["O", "12d", 0.25, 0, 0.5], ["O", "12e", 0.2706, 0, 0]], "relaxed_in": "r²SCAN", "starting_structure": "a calculated one from the Alexandria database"}, "values": {"filled_shells": null, "shares_at_the_fermi_level_percent": null}, "ground_state": {"method": "r²SCAN", "program": "our DFT code", "energy_above_hull_meV_per_atom": 83, "magnetic_order": "ferromagnetic", "kind_of_order_is_decided_in_this_method": false}, "notes_on_the_results": {"notes": ["A run for this analysis departs from the ground state's: a moment differs by 0.36 μB. So one of the two isn't converged, or they are in different states. For that reason its figures, which follow, don't count as the crystal's values. Filled states per atom, of the shells that this analysis covers, with their centre, and in brackets their mean energies around the 10% and the 90% mark: Rb 4p, 5.9 electrons at −9.14 eV (−9.26 to −9.05); Ac 6d, 1.2 electrons at −2.53 eV (−6.17 to −1.09); Ac 5f, 0.6 electrons at −2.09 eV (−7.29 to −0.44); Pa 6d, 1.7 electrons at −2.57 eV (−4.59 to −1.60); Pa 5f, 1.6 electrons at −1.44 eV (−2.33 to −0.36); O 2p, 4.7 electrons at −1.62 eV (−2.98 to −0.36). Energies are from the Fermi level, and states are counted down to −12 eV, or −17 for Rb 4p. A shell may have gaps between its marks, and a little weight in a distant band can pull either one far out. The d shells of Ac and Pa are wide enough to take in part of their neighbours' states, so their counts can be too high. The f shell of Ac is empty in the free atom, so what is counted in it is mixed in from other states, and depends much on the projection. In reality the 5f states of Pa are much changed by spin–orbit coupling and by correlation, which are left out, so their figures are only a rough guide.", "A run for this analysis departs from the ground state's: a moment differs by 0.36 μB. So one of the two isn't converged, or they are in different states. For that reason its figures, which follow, don't count as the crystal's values. States at the Fermi level, per eV and per atom of each element: Ac 6d 0.072, Ac 5f 0.087, Pa 6d 0.026, Pa 5f 0.263 and O 2p 0.575. So the states there are 1% Ac 6d, 1% Ac 5f, 1% Pa 6d, 9% Pa 5f, 78% O 2p and 11% in other orbitals. All the states, of both spins, per eV and atom: 0.444 at the Fermi level. Below it they average 0.863 over 0.3 eV and 0.948 over 1.5 eV, and above it 0.291 and 0.067. Within 1.5 eV of the Fermi level, and averaged over about 0.1 eV, that density is highest (1.22) at −0.40 eV. It is lowest (0.000) at the upper end of that range. The empty d shell of Rb isn't projected on, though those of Ca, Sr and Ba are. So the other atoms' figures take in part of that weight, and can read up to about a fifth higher than they would beside one of those three. In reality the 5f states of Pa are much changed by spin–orbit coupling and by correlation, which are left out, so their figures are only a rough guide.", "The remaining notes are on the crystal's structure and ground state.", "The magnetic order is undecided, since the lowest states are too close to rank with confidence.", "The ground state's Fermi level lies about 0.4 eV below a gap of about 3.4 eV, with 2 holes between them for every 20 atoms.", "The moments vanish in a run with spin–orbit coupling, so the magnetic order that is given may exist only without it."]}, "run_times": {"this_property": ["Our DFT code, r²SCAN single point with density of states, 2 runs (20 atoms, 11×11×11 k-mesh for the density of states, spin-polarised): 64 s (6×6×6 k-mesh) and 76 s (9×9×9 k-mesh) on 16 vCPUs (Intel Xeon)."]}}